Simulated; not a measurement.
{"formula": "BiScO3", "space_group": "C2/m", "property": "band gap", "method": {"name": "HSE06, without phonons or spin–orbit coupling, but for the values that name the coupling", "program": "dft", "known_error": "In our tests on 56 compounds of Tl, Pb or Bi, HSE06 without spin–orbit coupling missed the measured gap by 0.5 eV on average, and was usually too wide."}, "notes": ["HSE06's band edges were sought on its k-mesh, at points where the ground state's bands lie at or near their edges, and where its own levels pointed to a narrower gap. So a place that symmetry doesn't fix is usually taken from those bands, and is only rough.", "The change that spin–orbit coupling makes to the gap is from HSE06 made self-consistent with it.", "In our tests on 16 gaps under 4 eV, HSE06 with the coupling was 0.2 eV narrower than measured on average, and it can be 1 eV narrower in an ionic crystal.", "Coordinates of k are in the reciprocal axes of the conventional cell."], "structure": {"cell": {"a": 11.039, "b": 3.971, "c": 6.573, "beta": 97.07}, "sites": [["Bi", "4i", 0.124, 0, 0.3504], ["Sc", "4i", 0.3658, 0, 0.0815], ["O", "4i", 0.1651, 0, 0.0093], ["O", "4i", 0.3167, 0, 0.3782], ["O", "4i", 0.4475, 0, 0.8021]], "relaxed_in": "r²SCAN", "starting_structure": "a calculated one from the Alexandria database"}, "values": {"band_gap_eV": 3.31, "gap_type": "indirect", "valence_top_at": "near k = (0.07, 0.45, 0.01)", "conduction_bottom_at": "near k = (0.84, 0, 0.43)", "least_direct_gap_eV": 4.01, "least_direct_gap_at": "near k = (0.87, 0.43, −0.34)", "band_gap_with_spin_orbit_eV": 3.09, "least_direct_gap_with_spin_orbit_eV": 3.81}, "ground_state": {"method": "r²SCAN", "program": "dft", "energy_above_hull_meV_per_atom": 38, "band_gap_eV": 2.7, "band_gap_with_spin_orbit_eV": 2.48, "magnetic_order": "none"}, "notes_on_the_results": {"notes": ["The remaining notes are on the crystal's structure and ground state.", "Another structure of this formula, one from the Materials Project in space group C2/c, lies 13 meV per atom below the crystal."]}, "run_times": {"this_property": ["HSE06 single point with band energies, 2 runs (10 atoms): 12 s (30 k-points, bands at 5 k-points) and 18 s (72 k-points, bands at 9 k-points) on 16 vCPUs (AMD EPYC).", "HSE06+SOC single point with band energies (10 atoms, 30 k-points, bands at 5 k-points): 67 s on 16 vCPUs (AMD EPYC).", "Together these used 26 vCPU-minutes."]}}